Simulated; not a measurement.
{"formula": "C10H8CoN2O6V2", "space_group": "P-1", "property": "magnetic ordering temperature, exchange couplings and magnons", "method": {"name": "r²SCAN+rVV10 fit to collinear orders' energies, with a classical Monte Carlo", "program": "The DFT code and UppASD 6.0.2", "known_error": "On insulators in our tests, it came within a quarter of the measured ordering temperature for 8 of 17, and was mostly too high."}, "notes": ["These values belong to the calculated collinear order, which may well not be the real one, and another order would have others.", "The couplings are from the energies of collinear orders, with the relaxed crystal held. 18 runs were made, in cells of up to 116 atoms. The k-meshes have 8 to 18 points.", "The model leaves out anisotropy, which can hold a collinear order against a small gain.", "The Curie–Weiss temperature is much rougher than an ordering temperature, and can have the wrong sign where couplings compete.", "A coupling's neighbours are the number of such pairs that an atom of its first site has, on average.", "With the same couplings, quantum spins S would have mean-field and Curie–Weiss temperatures (S + 1)/S times as large as these classical ones.", "The remaining notes are on the crystal's structure and ground state.", "Without a U, the gap in r²SCAN+rVV10 of a compound with moments on an open d shell can be several times too narrow.", "r²SCAN+rVV10 can choose the wrong magnetic order, or give one to a crystal that really has none."], "caution": "Some of these results are doubtful; see the notes after them.", "structure": {"cell": {"a": 8.015, "b": 8.467, "c": 9.915, "alpha": 87.03, "beta": 77.16, "gamma": 75.8}, "sites": [["N", "2i", 0.0154, 0.3492, 0.2532], ["N", "2i", 0.3378, 0.6626, 0.3621], ["H", "2i", 0.022, 0.1118, 0.2117], ["H", "2i", 0.028, 0.5865, 0.2751], ["H", "2i", 0.2266, 0.9024, 0.3224], ["H", "2i", 0.2513, 0.0913, 0.9944], ["H", "2i", 0.2563, 0.5883, 0.0632], ["H", "2i", 0.3074, 0.586, 0.83], ["H", "2i", 0.4437, 0.9141, 0.1017], ["H", "2i", 0.4672, 0.4249, 0.3856], ["Co", "2i", 0.1644, 0.6596, 0.5509], ["V", "2i", 0.2287, 0.2246, 0.5292], ["V", "2i", 0.3772, 0.9095, 0.7028], ["C", "2i", 0.0791, 0.2139, 0.1752], ["C", "2i", 0.0804, 0.479, 0.2104], ["C", "2i", 0.208, 0.2028, 0.0549], ["C", "2i", 0.2083, 0.4793, 0.0912], ["C", "2i", 0.2763, 0.3381, 0.011], ["C", "2i", 0.3319, 0.7972, 0.2836], ["C", "2i", 0.4082, 0.4748, 0.8021], ["C", "2i", 0.412, 0.3355, 0.8836], ["C", "2i", 0.4537, 0.803, 0.1614], ["C", "2i", 0.4663, 0.5301, 0.319], ["O", "2i", 0.0356, 0.1992, 0.5119], ["O", "2i", 0.2134, 0.423, 0.5452], ["O", "2i", 0.2697, 0.8004, 0.6331], ["O", "2i", 0.2834, 0.1224, 0.6799], ["O", "2i", 0.3582, 0.868, 0.8652], ["O", "2i", 0.3929, 0.1416, 0.3833]], "relaxed_in": "r²SCAN+rVV10", "starting_structure": "a measured one from the Crystallography Open Database"}, "values": {"neel_temperature_K": null, "mean_field_temperature_K": null, "curie_weiss_temperature_K": -34, "model_keeps_the_order": false, "magnon_bandwidth_meV": null, "mean_spins_with_what_they_induce_μB": {"Co": 3.0}, "chief_couplings": [{"pair": "Co–Co", "distance_Å": 4.5, "neighbours": 1, "spins": "opposed", "J_meV": -8.8}, {"pair": "Co–Co", "distance_Å": 5.86, "neighbours": 1, "spins": "opposed", "J_meV": 0.06}, {"pair": "Co–Co", "distance_Å": 8.02, "neighbours": 2, "spins": "parallel", "J_meV": -0.03}]}, "ground_state": {"method": "r²SCAN+rVV10", "program": "dft", "energy_above_hull_meV_per_atom": 177, "magnetic_order": "antiferromagnetic"}, "notes_on_the_results": {"notes": ["They are fitted to E = −Σ J e·e over pairs of unit vectors, so a positive J favours parallel spins. There are 7 couplings, out to 9.2 Å, which take in those of longer bonds. Of the couplings, 4 are too small to tell from none, and taken as none. The fit misses the energies by 0.04 meV per spin, where those energies span 9.0 meV per spin.", "All of one atom's couplings add up to: Co +8.69 meV. In such a sum each counts as positive where it favours this order. In the model, parallel spins lie 8.8 meV per spin above this order, with the structure held.", "Cooled in UppASD, the model ends in a spiral or canted state, 0.12 meV per spin below this order. That gain is 2.7% of the cooled state's energy. In that state the Co–Co pairs at 5.86 Å that are opposed in this order have a mean cosine of +1.00, and the Co–Co pairs at 8.02 Å that are parallel in this order have a mean cosine of −1.00.", "In a classical Monte Carlo (UppASD) it is disordered even at a twenty-fifth of the 35 K of mean field, so no ordering temperature or magnons are given. Its couplings of over a twentieth of the strongest join the spins only into small groups."]}, "run_times": {"this_property": ["r²SCAN+rVV10 single point, 18 runs (spin-polarised): from 20 s (58 atoms, 18 k-points) to 72 s (116 atoms, 12 k-points) on 16 vCPUs (AMD EPYC), summing to 14 min.", "UppASD, classical Heisenberg Monte Carlo temperature scan with the model's ground state (2 spins and 4 couplings per cell, supercells of some thousands of spins): 35 s on 16 vCPUs (AMD EPYC).", "Together these used 4.0 vCPU-hours."]}}